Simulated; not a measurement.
{"formula": "ZrCoAs", "space_group": "Pnma", "property": "altermagnetism and spin splitting", "method": {"name": "r²SCAN", "program": "The DFT code and BoltzTraP2 26.3.1", "known_error": "Its classing of a given order agreed with a second analysis for all 137 antiferromagnets in our tests, and r²SCAN overstated the largest splitting by 40% in the one metal that we set against photoemission (Yang et al., arXiv:2405.12575)."}, "notes": ["Those differ slightly, which adds to the error of any difference between the runs, and can by itself fail a check.", "A mean splitting is over a k-mesh with points where symmetry allows no splitting, which in our tests made it typically 5% too low, and can hide most of a small one.", "The remaining notes are on the crystal's structure and ground state.", "r²SCAN puts the magnetic metals Cr, Fe and Co too low in energy beside many of their compounds, so one that has been made can seem unstable, most of all where that element is among its competing phases."], "caution": "Some of these results are doubtful; see the notes after them.", "structure": {"cell": {"a": 6.517, "b": 3.842, "c": 7.223}, "sites": [["Zr", "4c", 0.0158, 0.25, 0.1891], ["Co", "4c", 0.137, 0.25, 0.5628], ["As", "4c", 0.271, 0.25, 0.888]], "relaxed_in": "r²SCAN", "starting_structure": "a calculated one from the Materials Cloud three-dimensional crystals database, as copied in the data set Massive Atomic Diversity"}, "values": {"is_altermagnet": true, "largest_spin_moment_within_a_sphere_μB": 0.47, "wave_type": "d", "mean_splitting_in_the_top_1_eV_of_filled_states_eV": 0.035, "mean_splitting_in_the_bottom_1_eV_of_empty_states_eV": 0.056, "largest_splitting_in_those_filled_states_eV": 0.259, "largest_spin_polarisation_of_a_current_percent": 17, "is_clearly_below_other_sorts_of_order": false, "best_other_order_less_best_altermagnet_meV_per_magnetic_atom": -2.2}, "ground_state": {"method": "r²SCAN", "program": "dft", "energy_above_hull_meV_per_atom": 35, "magnetic_order": "antiferromagnetic", "kind_of_order_is_decided_in_this_method": false}, "notes_on_the_results": {"notes": ["In the calculated order, spins are parallel out to 3.84 Å, and opposed in all of the Co–Co pairs at 4.23 Å and in all at 4.35 Å. The real crystal's pattern can be another.", "It is an altermagnet, of d-wave type. No translation or inversion takes one spin's atoms to the other's, but a twofold screw rotation does. So the two spins' bands are split, with a sign that changes across two surfaces through Γ. Of the orders that were searched, the best that isn't an altermagnet lies within 4 meV per Co of it, which is too close to rank. That compares the best order of each sort on the structure and k-points of the search's rougher runs, and so leaves out what each gains by relaxing. An order that alternates from cell to cell is no altermagnet. For each of the 7 distinct ways to double the cell, the one that is most like this order was also run, with no atom moved from this order's own relaxed structure. The lowest of those, which alternates across the (100) planes, lies within 4 meV per Co of it, which is too close to rank. The energy that is given for the best other order counts the lowest of the doubled cells too.", "The splittings leave out spin–orbit coupling, and are between each band and the same band of the other spin at its k-point. The largest splitting found in the top 1 eV of the filled states is 0.26 eV, between −0.39 and −0.13 eV from the Fermi level, at a point near k = (0.32, 0, 0.2). Bands are paired in order of energy, which understates a splitting where they cross. By BoltzTraP2, at 300 K and with one relaxation time for both spins, a current is polarised by up to 17%, one way along [1 0 1] and the other way along [1 0 −1]. Here k is in the reciprocal axes of the conventional cell.", "The remaining notes are on the crystal's structure and ground state.", "The crystal lies 35 meV per atom above another structure of this formula, one built by analogy with a form of ZrIrAs, in space group F-43m.", "The magnetic order is undecided, since the lowest states are too close to rank with confidence. DFT often gives a metal weak moments that the real one lacks, so this one's may not be real.", "The ground state's bands, in r²SCAN, touch or overlap only slightly, and that functional can close a real gap."]}, "run_times": {"this_property": ["BoltzTraP2, band interpolation and Boltzmann transport for one spin (12 atoms, 7 bands, 325 irreducible k-points): 3 s on 16 vCPUs (AMD EPYC).", "r²SCAN single point, 12 runs (spin-polarised): from 18 s (12 atoms, 256 k-points) to 1.9 min (24 atoms, 128 k-points) on 16 vCPUs, summing to 11 min.", "r²SCAN single point (24 atoms, 128 k-points, spin-polarised): 4.4 min on 16 vCPUs (AMD EPYC).", "Together these used 4.0 vCPU-hours."]}}